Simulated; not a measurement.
{"formula": "Tb7RhBr12", "space_group": "R-3", "property": "refractive index and optical absorption", "method": {"name": "r²SCAN+rVV10 by independent particles, moved to HSE06's gap, without excitons, local fields, phonons or spin–orbit coupling", "program": "our DFT code"}, "notes": ["The onsets share the error of HSE06's gap. In our tests on 13 compounds of Ru, Rh or Os without moments, to which it gave under 2.3 eV, HSE06's gap was always wider than the measured one, by 0.35 eV on average.", "Coordinates of k are in the reciprocal axes of the conventional cell.", "The remaining notes are on the crystal's structure and ground state.", "Tb is calculated as trivalent, with its 4f electrons held in the core, so their moment and levels are left out. Its PAW file is pslibrary's, regenerated with an added f projector that was set by agreement with VASP."], "caution": "Some of these results are doubtful; see the notes after them.", "values": {"refractive_index_at_long_wavelengths": 3.1, "electronic_permittivity": 9.62, "refractive_index_at_589_nm": 2.06, "refractive_index_at_589_nm_by_polarisation": {"across c": 1.95, "along c": 2.3}, "birefringence_at_long_wavelengths": 0.726, "birefringence_at_589_nm": 0.345, "abbe_number": null, "onset_of_direct_absorption_at_1_per_μm_eV": 0.48, "onset_above_band_gap_eV": 0.02, "onset_of_direct_absorption_at_10_per_μm_eV": 0.71, "direct_absorption_at_589_nm_per_μm": 14, "efficiency_of_an_ideal_solar_cell_0.5_μm_thick_by_direct_absorption_percent": 12.8}, "structure": {"cell": {"a": 14.581, "c": 10.064}, "sites": [["Tb", "3a", 0, 0, 0], ["Tb", "18f", 0.0455, 0.1673, 0.3505], ["Rh", "3b", 0, 0, 0.5], ["Br", "18f", 0.0187, 0.5877, 0.1612], ["Br", "18f", 0.0495, 0.1798, 0.8434]], "relaxed_in": "r²SCAN+rVV10", "starting_structure": "a calculated one from the Materials Project"}, "ground_state": {"method": "r²SCAN+rVV10", "program": "our DFT code", "energy_above_hull_meV_per_atom": 7, "magnetic_order_without_4f_moments": "none"}, "notes_on_the_results": {"notes": ["The shift to HSE06's gap, of 0.30 eV, is probably set by d or f levels. It would then be false for the other transitions, and this spectrum far from the real one.", "Every transition is moved up by 0.30 eV, which makes the least direct gap 0.48 eV, as in HSE06. That is also its band gap, to within 0.02 eV.", "The transition across r²SCAN+rVV10's least direct gap, at a point near k = (0.44, −0.06, 0.33), is forbidden or nearly so: its Kane energy 2|p|²/m is under 0.01 eV. No transition at that point up to 3.0 eV higher has a mean Kane energy of 1 eV.", "The polarisations' onsets lie close together: their spread, from where one reaches 1 per μm to where all do, is 0.02 eV.", "Up to 7 eV, the mean ε₂, smoothed, has 5 peaks, of which the lowest in energy and the most prominent are 9.4 at 0.8 eV, 4.0 at 1.9 eV, 4.5 at 4.1 eV and 5.0 at 5.8 eV.", "Light of 589 nm lies above the direct gap, so the index there is the real part of a complex one, which we haven't tested and which can change fast with the wavelength. The mean index doesn't rise from 656 nm to 486, where it is 2.42 and 2.20, so it has no Abbe number.", "Sunlight (AM1.5G) offers 66.8 mA/cm² above the band gap of 0.47 eV, of which a film 500 nm thick on a mirror, with no reflection at its front, absorbs 64.9. With only the radiative loss of a perfect absorber with that gap, a film's efficiency would be 12.8%. That is as uncertain as the absorption near the edge.", "The shift exceeds the gap that it corrects, so the strength of the absorption near the edge is uncertain. The 4f electrons of Tb are held in the core, so every transition from or to them is missing, and the real crystal can absorb light below these onsets.", "Where absorption is strong near so narrow a direct gap, a small error in that gap changes the index greatly, even at long wavelengths. So the index, the permittivity and any birefringence may be far off.", "The remaining notes are on the crystal's structure and ground state.", "In r²SCAN+rVV10, a gap as narrow as this crystal's is often half the real one, or less."], "on_the_method": {"known_error": "In our test on pyrite, in which so large a shift was set by d levels, this method put the edge of absorption over 1 eV too high."}}, "run_times": {"this_property": ["Our DFT code, HSE06 single point with band energies, 3 runs (20 atoms, 3×3×3 k-mesh): from 6.7 min (bands at 6 k-points) to 20 min (bands at 19 k-points) on 16 vCPUs (AMD EPYC), summing to 45 min.", "Our DFT code, HSE06 single point (20 atoms, 3×3×3 k-mesh): 2.3 min on 16 vCPUs (AMD EPYC).", "Our DFT code, r²SCAN+rVV10 single point with independent-particle optics, 2 runs (20 atoms, 4×4×4 k-mesh): 25 s (1 k-point for the optics, 67 empty bands) and 5.8 min (148 empty bands) on 16 vCPUs (AMD EPYC).", "Together these used 14 vCPU-hours."]}}